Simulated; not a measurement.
{"formula": "YPd2F8", "space_group": "C2/m", "property": "relaxed structure and formation energy", "method": {"name": "r²SCAN", "program": "dft", "known_error": "On oxides and halides in our tests, it missed measured formation enthalpies by 0.07 eV per atom and volumes by 1% on average. Its competing phases and elements may have used one too. Put on one zero, their energies agreed within 0.13 meV per atom in nine of ten, but about one magnetic run in fifty ended in another state."}, "notes": ["A learned potential took the relaxation's first steps, and DFT finished it. No distortion of lower symmetry was looked for, except any that an order of spins or orbitals brings, so the crystal may be unstable against one.", "The hull is built from a list of measured and predicted phases of these elements, in the same method. Most of those were relaxed by a learned potential and then loosely by DFT, which in a few left the potential's cell as it was.", "In our tests the cohesive energies of 22 transition metals missed by 0.4 eV per atom on average, and a compound carries its elements' errors in proportion.", "The states at the Fermi level are averaged over about 0.1 eV.", "A label such as F1 counts that element's sites, in the structure's order.", "The formation energy is relative to hcp Y (ferromagnetic in r²SCAN, unlike the real metal; the moments lower that metal by about 40 meV per Y atom), fcc Pd (ferromagnetic in r²SCAN, unlike the real metal; the moments lower that metal by about 10 meV per Pd atom) and F₂ molecules.", "Our list of phases has no other structure of this formula, so none was compared.", "Without a U, r²SCAN can turn an insulating oxide or halide with moments into a metal.", "r²SCAN can give a metal moments that are too large, or that the real one lacks, and can choose the wrong order."], "values": {"formation_energy_eV_per_atom": -2.445, "energy_above_hull_meV_per_atom": 111, "cohesive_energy_eV_per_atom": 4.2, "band_gap_eV": 0.0, "states_at_fermi_level_per_eV_per_atom": 0.11, "unenhanced_sommerfeld_coefficient_mJ_per_K2_per_mol_of_atoms": 0.25, "density_g_per_cm3": 4.72, "volume_Å3_per_atom": 14.51, "magnetic_order": "antiferromagnetic", "kind_of_order_is_decided_in_this_method": true, "net_moment_μB_per_formula_unit": 0.0, "dimensions_of_bonding": 3, "is_polar": false, "nearest_neighbours_Å": {"Pd–F": 1.95, "Y–F": 2.16}, "neighbours": {"Y": "6 F (2 at 2.16 and 4 at 2.19 Å) [YF₆ octahedron]", "Pd": "6 F (4 at 1.95 to 1.97 and 2 at 2.45 to 2.50 Å) [PdF₄ square]", "F1": "1 Pd at 1.97 Å and 1 Y at 2.16 Å", "F2": "3 Pd (1 at 1.95, 1 at 2.45 and 1 at 2.50 Å)", "F3": "1 Pd at 1.97 Å and 1 Y at 2.19 Å"}, "shortest_distances_of_other_pairs_Å": {"Pd–Pd": 3.13, "Y–Pd": 3.88}, "lowest_mixture_of_other_formulas": [{"formula": "PdF3", "space_group": "R-3", "share_of_atoms": 0.364, "formation_energy_eV_per_atom": -1.483, "structure_is_from": "our own calculations"}, {"formula": "YF3", "space_group": "Pnma", "share_of_atoms": 0.364, "formation_energy_eV_per_atom": -4.486, "structure_is_from": "the Materials Project"}, {"formula": "PdF2", "space_group": "Pa-3", "share_of_atoms": 0.273, "formation_energy_eV_per_atom": -1.412, "structure_is_from": "the Materials Project"}], "energy_above_that_mixture_meV_per_atom": 111}, "structure": {"cell": {"a": 9.282, "b": 7.097, "c": 4.913, "beta": 99.37}, "sites": [["Y", "2a", 0, 0, 0], ["Pd", "4i", 0.3792, 0, 0.738], ["F", "4i", 0.1666, 0, 0.7388], ["F", "4i", 0.4099, 0, 0.2527], ["F", "8j", 0.1188, 0.2224, 0.2506]], "relaxed_in": "r²SCAN", "before_relaxation": {"source": "a calculated one from the Alexandria database", "space_group": "C2/m", "cell": {"a": 9.649, "b": 7.12, "c": 4.991, "beta": 94.7}, "sites": [["Y", "2a", 0, 0, 0], ["Pd", "4i", 0.3822, 0, 0.7459], ["F", "4i", 0.1745, 0, 0.7465], ["F", "4i", 0.4132, 0, 0.2536], ["F", "8j", 0.113, 0.2188, 0.2444]]}}, "notes_on_the_results": {"notes": ["Through its 6 F, Y shares corners with 6 Pd. Through its 6 F, Pd shares edges with 2 Pd, and corners with 3 Y and 2 Pd (Pd–F–Pd 167°).", "The strongest bonds, judged by their lengths, form a three-dimensional network, which would be layers without the Pd–F bonds of 2.45 Å or more.", "The PdF₂ in the mixture lies 2 meV per atom below its usual form, which is in space group P4_2/mnm (COD 2310524).", "Its Fermi level lies about 0.5 eV below a gap of about 0.4 eV, with 1 hole between them for every 11 atoms."]}, "run_times": {"relaxation_and_ground_state": ["The learned potential PET-MAD, first guess at the structure, which DFT may not use (11 atoms): 12 s on 4 vCPUs (AMD EPYC).", "r²SCAN single point, 2 runs (11 atoms): 10 s (180 k-points, light settings) and 11 s (60 k-points, spin-polarised) on 4 vCPUs (AMD EPYC).", "r²SCAN single point, 14 runs (spin-polarised, light settings): from 7 s (11 atoms, 180 k-points) to 24 s (22 atoms, 126 k-points) on 16 vCPUs (AMD EPYC), summing to 2.9 min.", "r²SCAN relaxation, 6 runs (11 atoms, spin-polarised): from 26 s (256 k-points, 7 steps) to 48 s (240 k-points, 9 steps) on 16 vCPUs, summing to 3.9 min.", "r²SCAN single point, 7 runs (22 atoms, spin-polarised, light settings): from 17 s (96 k-points) to 28 s (90 k-points) on 16 vCPUs, summing to 2.6 min.", "r²SCAN single point with band energies (11 atoms, 600 k-points, bands at 400 k-points, spin-polarised): 52 s on 16 vCPUs (AMD EPYC).", "Together these used 2.8 vCPU-hours."]}}